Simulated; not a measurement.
{"formula": "BaTm2S4", "space_group": "Pnma", "property": "relaxed structure and formation energy", "method": {"name": "r²SCAN+rVV10", "program": "our DFT code", "known_error": "On compounds with a large volume per atom in our tests, it missed measured formation enthalpies by 0.06 eV per atom and volumes by 1.7% on average. Its competing phases and elements may have used any of our builds. Put on one zero, their energies agreed within 0.13 meV per atom in nine of ten, but about one magnetic run in fifty ended in another state."}, "notes": ["A learned potential took the relaxation's first steps, and DFT finished it. No distortion of lower symmetry was looked for, except any that an order of spins or orbitals brings, so the crystal may be unstable against one.", "The hull is built from a list of measured and predicted phases of these elements, in the same method. Most of those were relaxed by a learned potential and then loosely by DFT, which in a few left the potential's cell as it was.", "A label such as Tm1 counts that element's sites, in the structure's order.", "Tm is calculated as trivalent, with its 4f electrons held in the core, so their moment and levels are left out. Its PAW file is pslibrary's, regenerated with an added f projector that was set by agreement with VASP.", "Holding 4f in the core leaves false steps in formation energy from one lanthanide to the next. The energy above the hull mostly cancels these steps. A frozen 4f shell overstates the lanthanides' contraction. In our r²SCAN tests against measured cells, insulators' volumes were typically 2% too large with Pr or Nd and 1 to 2% too small with Dy to Tm, against 0.5% too large with Y, La or Lu. Tm's empty 4f level may really lie below the conduction band, and narrow the gap.", "The gap in r²SCAN+rVV10 is usually too narrow, unless a real 4f level lies inside it."], "values": {"formation_energy_eV_per_atom": -2.517, "energy_above_hull_meV_per_atom": 0, "band_gap_eV": 2.04, "gap_is_direct": true, "least_direct_gap_eV": 2.04, "density_g_per_cm3": 5.82, "volume_Å3_per_atom": 24.59, "magnetic_order_without_4f_moments": "none", "dimensions_of_bonding": 3, "is_polar": false, "nearest_neighbours_Å": {"Tm–S": 2.65, "Ba–S": 3.16}, "neighbours": {"Ba": "8 S at 3.16 to 3.33 Å", "Tm1 and Tm2": "6 S at 2.65 to 2.73 Å [TmS₆ octahedron, angles 83 to 103°]", "S1, S3 and S4": "3 Tm at 2.65 to 2.72 Å and 2 Ba at 3.16 to 3.33 Å", "S2": "3 Tm (2 at 2.72 and 1 at 2.73 Å) and 2 Ba at 3.25 Å"}, "shortest_distances_of_other_pairs_Å": {"Ba–Tm": 3.91, "Ba–Ba": 3.97, "Tm–Tm": 3.97}, "lowest_mixture_of_other_formulas": [{"formula": "Tm2S3", "space_group": "Ia-3", "share_of_atoms": 0.714, "formation_energy_eV_per_atom": -2.415, "structure_is_from": "the Materials Project"}, {"formula": "BaS", "space_group": "Fm-3m", "share_of_atoms": 0.286, "formation_energy_eV_per_atom": -2.448, "structure_is_from": "the Materials Project"}], "energy_above_that_mixture_meV_per_atom": -92}, "measured": ["Measured: density 5.75 g/cm³ (CaFe2O4 type, X-ray density)."], "structure": {"cell": {"a": 12.129, "b": 3.967, "c": 14.312}, "sites": [["Ba", "4c", 0.2415, 0.25, 0.1628], ["Tm", "4c", 0.0655, 0.25, 0.3916], ["Tm", "4c", 0.079, 0.25, 0.899], ["S", "4c", 0.0819, 0.25, 0.5764], ["S", "4c", 0.2933, 0.25, 0.8405], ["S", "4c", 0.3771, 0.25, 0.5232], ["S", "4c", 0.4768, 0.25, 0.283]], "relaxed_in": "r²SCAN+rVV10", "before_relaxation": {"source": "a calculated one from the Materials Project", "space_group": "Pnma", "cell": {"a": 12.224, "b": 3.991, "c": 14.374}, "sites": [["Ba", "4c", 0.2421, 0.25, 0.1622], ["Tm", "4c", 0.0657, 0.25, 0.3913], ["Tm", "4c", 0.0785, 0.25, 0.8987], ["S", "4c", 0.0804, 0.25, 0.5759], ["S", "4c", 0.293, 0.25, 0.8413], ["S", "4c", 0.3784, 0.25, 0.5226], ["S", "4c", 0.4771, 0.25, 0.2831]]}}, "notes_on_the_results": {"notes": ["Through its 8 S, Ba shares faces with 2 Ba and 2 Tm, edges with 5 Tm, and corners with 2 Ba and 8 Tm. Through its 6 S, Tm1 shares faces with 2 Ba, edges with 4 Tm, and corners with 6 Ba and 4 Tm (Tm–S–Tm 121 to 132°). Through its 6 S, Tm2 shares edges with 5 Ba and 4 Tm, and corners with 2 Ba and 4 Tm (Tm–S–Tm 121 to 132°).", "The formation energy is relative to bcc Ba, hcp Tm (taken without spin, though weak 5d moments would lower that metal by about 25 meV per atom in r²SCAN with 4f frozen) and orthorhombic S₈.", "Learned potentials relaxed some other structures of this formula and put them higher, and DFT didn't calculate them. The nearest are in space groups I4_1/amd and Fd-3m, and are estimated to lie about 130 and 160 meV per atom higher.", "The relaxed crystal is itself among the listed phases, one from the Materials Project, and the Materials Project or the COD lists a sample in its space group.", "No moments survive from a start with parallel spins.", "The band gap is direct, at Γ."]}, "run_times": {"relaxation_and_ground_state": ["The learned potential PET-OMat, first guess at the structure, which DFT may not use (28 atoms): 12 s on 4 vCPUs (Intel Xeon).", "Our DFT code, r²SCAN+rVV10 single point, 2 runs (28 atoms): 16 s (12 k-points, spin-polarised) and 18 s (56 k-points) on 16 vCPUs (AMD EPYC).", "Our DFT code, r²SCAN+rVV10 relaxation (28 atoms, 12 k-points, 4 steps): 16 s on 16 vCPUs (AMD EPYC).", "Our DFT code, r²SCAN+rVV10 single point with band energies, 2 runs (28 atoms, 12 k-points): 16 s (bands at 5 k-points) and 37 s (bands at 64 k-points) on 16 vCPUs (AMD EPYC).", "Together these used 28 vCPU-minutes."]}}